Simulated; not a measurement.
{"formula": "Li2Fe(CO3)2", "space_group": "P2_1/c", "property": "relaxed structure and formation energy", "method": {"name": "r²SCAN+U (U = 2.5 eV on Fe)", "program": "dft", "known_error": "On oxides and halides with a U in our tests, it missed measured formation enthalpies by 0.03 eV per atom and volumes by 1% on average. Its competing phases and elements may have used any of our builds. Put on one zero, their energies agreed within 0.13 meV per atom in nine of ten, but about one magnetic run in fifty ended in another state."}, "notes": ["A learned potential took the relaxation's first steps, and DFT finished it. No distortion of lower symmetry was looked for, except any that an order of spins or orbitals brings, so the crystal may be unstable against one.", "The hull is built from a list of measured and predicted phases of these elements, in the same method. Most of those were relaxed by a learned potential and then loosely by DFT, which in a few left the potential's cell as it was.", "The energies of the metals with a U, and of O₂, F₂ and Cl₂, each have a shift that is fitted to measured formation enthalpies.", "A label such as O1 counts that element's sites, in the structure's order.", "The formation energy is relative to bcc Li, Fe's fitted energy, graphite and O₂'s fitted energy.", "In our tests on oxides, the gap in r²SCAN with a U missed measured ones by 0.5 eV on average, and was about as often too wide as too narrow.", "r²SCAN+U can choose the wrong magnetic order, or give one to a crystal that really has none."], "caution": "Some of these results are doubtful; see the notes after them.", "values": {"formation_energy_eV_per_atom": -1.823, "energy_above_hull_meV_per_atom": 53, "band_gap_eV": 3.55, "gap_is_direct": false, "least_direct_gap_eV": 3.57, "density_g_per_cm3": 2.22, "volume_Å3_per_atom": 12.92, "magnetic_order": "antiferromagnetic", "kind_of_order_is_decided_in_this_method": true, "net_moment_μB_per_formula_unit": 0.0, "dimensions_of_bonding": 3, "is_polar": false, "nearest_neighbours_Å": {"C–O": 1.28, "Li–O": 1.92, "Fe–O": 2.03}, "neighbours": {"Li": "4 O at 1.92 to 2.08 Å [LiO₄, with angles of 80 to 140°]", "Fe": "6 O (2 at 2.03, 2 at 2.18 and 2 at 2.26 Å)", "C": "3 O (2 at 1.28 and 1 at 1.30 Å)", "O1": "1 C at 1.28 Å, 1 Li at 1.92 Å and 1 Fe at 2.26 Å", "O2": "1 C at 1.28 Å, 1 Li at 1.96 Å and 1 Fe at 2.03 Å", "O3": "1 C at 1.30 Å, 2 Li at 1.95 and 2.08 Å and 1 Fe at 2.18 Å"}, "shortest_distances_of_other_pairs_Å": {"Li–Fe": 2.92, "Li–Li": 3.09}, "lowest_mixture_of_other_formulas": [{"formula": "Li2CO3", "space_group": "C2/c", "share_of_atoms": 0.545, "formation_energy_eV_per_atom": -2.098, "structure_is_from": "the Materials Project"}, {"formula": "FeCO3", "space_group": "C2/c", "share_of_atoms": 0.455, "formation_energy_eV_per_atom": -1.61, "structure_is_from": "the Materials Project"}], "energy_above_that_mixture_meV_per_atom": 53}, "structure": {"cell": {"a": 5.179, "b": 7.484, "c": 7.904, "beta": 111.93}, "sites": [["Li", "4e", 0.435, 0.1415, 0.8473], ["Fe", "2a", 0, 0, 0], ["C", "4e", 0.1315, 0.713, 0.2856], ["O", "4e", 0.1143, 0.218, 0.2135], ["O", "4e", 0.2194, 0.6778, 0.6946], ["O", "4e", 0.2995, 0.592, 0.3845]], "relaxed_in": "r²SCAN+U (U = 2.5 eV on Fe)", "before_relaxation": {"source": "a calculated one from the Alexandria database", "space_group": "P2_1/c", "cell": {"a": 5.264, "b": 7.581, "c": 7.996, "beta": 112.05}, "sites": [["Li", "4e", 0.4349, 0.1388, 0.8432], ["Fe", "2a", 0, 0, 0], ["C", "4e", 0.1315, 0.7156, 0.2896], ["O", "4e", 0.1128, 0.2205, 0.2095], ["O", "4e", 0.2195, 0.6754, 0.6995], ["O", "4e", 0.2982, 0.5939, 0.3878]]}}, "notes_on_the_results": {"notes": ["Through its 4 O, Li shares edges with 1 Li and 1 Fe, and corners with 2 Fe and 4 C. Through its 6 O, Fe shares edges with 2 Li and 2 C, and corners with 4 Li and 2 C. Through its 3 O, C shares an edge with 1 Fe, and corners with 4 Li and 1 Fe.", "Another structure of this formula, one from the Materials Project in space group Fdd2, is level with the crystal, and its volume is about 14% smaller.", "Occupations of the d shells' natural orbitals, out of 1 for each spin, with U = 2.5 eV on Fe: Fe, majority 1.00 × 4, 0.99 and minority 0.97, 0.13, 0.08, 0.03, 0.02.", "The electrons with a U may settle in several states, and this is the lowest that a search found in this cell.", "The band gap is indirect, from the zone-boundary point k = (0, 0.5, 0.5) to the zone-boundary point k = (0.5, 0, 0). The least direct gap lies at Γ. Here k is in the reciprocal axes of the conventional cell."]}, "run_times": {"relaxation_and_ground_state": ["The learned potential PET-OMat, first guess at the structure, which DFT may not use (22 atoms): 9 s on 4 vCPUs (AMD EPYC).", "r²SCAN+U single point, 8 runs (22 atoms): from 9 s (24 k-points, light settings) to 41 s (36 k-points, spin-polarised) on 4 vCPUs (Intel Xeon), summing to 3.1 min.", "r²SCAN+U single point, 10 runs (spin-polarised): from 6 s (44 atoms, 12 k-points, light settings) to 47 s (22 atoms, 144 k-points) on 16 vCPUs, summing to 2.9 min.", "r²SCAN+U search for the lowest filling of the orbitals, 2 runs (22 atoms, 12 k-points, spin-polarised, light settings): 44 s to 1.8 min each on 4 vCPUs (Intel Xeon).", "r²SCAN+U relaxation (22 atoms, 36 k-points, spin-polarised, 7 steps): 20 s on 16 vCPUs (Intel Xeon).", "r²SCAN+U single point with band energies, 2 runs (22 atoms, 144 k-points, spin-polarised): 26 s (bands at 131 k-points) and 63 s (bands at 45 k-points) on 16 vCPUs.", "Together these used 99 vCPU-minutes."]}}